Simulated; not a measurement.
{"formula": "BiInS3", "space_group": "Pnma", "property": "large polarons", "method": {"name": "r²SCAN+rVV10, by Fröhlich's model and Feynman's solution of it, from the band masses, the Born charges and the vibrations at Γ, with the response to a field in r²SCAN", "program": "dft", "known_error": "In our tests on six simple semiconductors and halides, the electrons' coupling lay within 20% of the value that follows from measurements in five (listed by Devreese, arXiv:cond-mat/0004497) and was half of it in CuCl (whose measured phonon we took from memory), and holes, edges of d or f bands and compounds of Pb, Bi or Po weren't tested."}, "notes": ["Spin–orbit coupling is left out. Where the edge is made of the p, d or f levels of Bi or In, it can change a mass severalfold, and the other values change with the mass.", "Masses are in electron masses, at the polar phonons' energy from each band edge, and α is the Fröhlich coupling. The model leaves out short-range forces, which can trap a carrier whatever its α.", "Here k is in the reciprocal vectors of the cell that is given.", "The remaining notes are on the crystal's structure and ground state.", "Without spin–orbit coupling, the gap in r²SCAN+rVV10 of a compound of Pb, Bi or Po can be far wider than the real one, as it is in PbTe and Bi₂Te₃.", "With spin–orbit coupling a gap in r²SCAN+rVV10 is usually too narrow, so it needn't be nearer the real one than the gap without."], "caution": "The crystal's structure or ground state is in some doubt; see the notes after the results.", "structure": {"cell": {"a": 9.333, "b": 3.903, "c": 13.11}, "sites": [["Bi", "4c", 0.0166, 0.25, 0.155], ["In", "4c", 0.1571, 0.25, 0.5428], ["S", "4c", 0.1605, 0.25, 0.9776], ["S", "4c", 0.3053, 0.25, 0.7094], ["S", "4c", 0.4965, 0.25, 0.1153]], "relaxed_in": "r²SCAN+rVV10", "starting_structure": "a calculated one from the Alexandria database"}, "values": {"electron_frohlich_coupling": 1.13, "electron_polaron_binding_meV": 32, "electron_polaron_mass_m_e": 0.48, "hole_frohlich_coupling": 1.77, "hole_polaron_binding_meV": 52, "hole_polaron_mass_m_e": 1.4, "mean_longitudinal_polar_phonon_meV": 28}, "ground_state": {"method": "r²SCAN+rVV10", "program": "dft", "energy_above_hull_meV_per_atom": 0, "magnetic_order": "none"}, "notes_on_the_results": {"notes": ["ε∞ is 8.81 and ε₀ is 28.2, and 1/ε∞ − 1/ε₀, as a mean over directions, is 0.0771. The longitudinal polar modes that screen most lie between 11 and 38 meV. One mean stands for them only roughly.", "Electrons, at Γ: the conductivity mass is 0.38, and α uses ⟨√m⟩² = 0.42. Summed over the polar modes, α is 1.13, and with a mean phonon of 28 meV the length √(ħ/2mω) is 18.0 Å. The polaron is bound by 32.1 meV, and its mass is 0.48. With the band's anisotropy, the coupling is taken to add to the polaron's mass as α = 1.28 would in a round band. By direction and band, the masses run from about 0.23 to 1.1 or more, so one mass stands for them only roughly.", "Holes, at a point near k = (0.11, 0.19, 0): the conductivity mass is 0.96, and α uses ⟨√m⟩² = 1.1. Summed over the polar modes, α is 1.77, and with a mean phonon of 28 meV the length √(ħ/2mω) is 11.2 Å. The polaron is bound by 51.7 meV, and its mass is 1.4. With the band's anisotropy, the coupling is taken to add to the polaron's mass as α = 2.11 would in a round band. By direction and band, the masses run from about 0.52 to 3.2 or more, so one mass stands for them only roughly.", "The remaining notes are on the crystal's structure and ground state.", "Learned potentials relaxed some other structures of this formula and put them higher, and DFT didn't calculate them, so one may still be lower."]}, "run_times": {"this_property": ["r²SCAN+rVV10 finite-difference Γ-point phonons with their ground state (20 atoms, 36 k-points): 6.0 min on 16 vCPUs (AMD EPYC).", "r²SCAN DFPT permittivity and Born charges with their ground state (20 atoms, 36 k-points, 336-point k-mesh for the field's response in a reduced basis): 5.4 min on 16 vCPUs (Intel Xeon).", "r²SCAN+rVV10 single point with band energies, 2 runs (20 atoms, 20 k-points): 19 s (bands at 56 k-points) and 32 s (bands at 197 k-points) on 16 vCPUs (AMD EPYC).", "r²SCAN+rVV10 single point with band energies (20 atoms, 20 k-points, bands at 1 k-point): 21 s on 4 vCPUs (AMD EPYC).", "Together these used 3.3 vCPU-hours."]}}